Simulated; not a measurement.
{"formula": "Hf4Au2CN", "space_group": "P-3m1", "property": "electric field gradients and quadrupole couplings", "method": {"name": "r²SCAN", "program": "dft", "known_error": "These runs use's own PAW data, which differ from the ground state's."}, "notes": ["The gradients are for atoms at rest. Vzz is the tensor's principal value of largest size. A coupling is the size of eQVzz/h, for the isotope's tabulated quadrupole moment Q (Stone, IAEA, INDC(NDS)-0833, 2021). A site's number counts its element's sites in the structure's order.", "Spin–orbit coupling is left out, which can move the gradients at and beside Hf and Au. In our tests it moved some heavy elements' by next to nothing, and Bi's in Bi₂Se₃ by over half."], "caution": "Some of these results are doubtful; see the notes after them.", "values": {"sites": {"Hf1": {"Vzz_1e21_V_per_m2": 3.84, "asymmetry": 0.0, "isotope": "177Hf", "quadrupole_coupling_size_MHz": 313, "highest_NQR_line_MHz": 67.0}, "Hf2": {"Vzz_1e21_V_per_m2": 5.09, "asymmetry": 0.0, "isotope": "177Hf", "quadrupole_coupling_size_MHz": 414, "highest_NQR_line_MHz": 88.8}, "Au": {"Vzz_1e21_V_per_m2": -49.6, "asymmetry": 0.0, "Vzz_axis": "along c", "isotope": "197Au", "quadrupole_coupling_size_MHz": 657, "highest_NQR_line_MHz": 328}, "C": {"Vzz_1e21_V_per_m2": 0.07, "asymmetry": 0.0}, "N": {"Vzz_1e21_V_per_m2": -0.74, "asymmetry": 0.0, "isotope": "14N", "quadrupole_coupling_size_MHz": 0.366, "highest_NQR_line_MHz": 0.275}}}, "structure": {"cell": {"a": 3.263, "c": 13.975}, "sites": [["Hf", "2d", "1/3", "2/3", 0.0921], ["Hf", "2d", "1/3", "2/3", 0.4108], ["Au", "2d", "1/3", "2/3", 0.7477], ["C", "1a", 0, 0, 0], ["N", "1b", 0, 0, 0.5]], "relaxed_in": "r²SCAN", "starting_structure": "a calculated one from the Open Quantum Materials Database"}, "ground_state": {"method": "r²SCAN", "program": "dft", "energy_above_hull_meV_per_atom": 98, "magnetic_order": "none"}, "notes_on_the_results": {"notes": ["By Löwdin's projections in the DFT code, Au's d orbitals hold 9.54 electrons, and dxy + dx²−y² − (dxz + dyz)/2 − dz² is +0.09, with z along the axis of Vzz. These counts move charge from anions to cations, so they compare only between sites with like neighbours, and to about 0.03 electron. A positive imbalance makes Vzz more positive, but uneven p orbitals, which aren't counted, often outweigh it.", "The gradient at Au is less sure than the known error says. Those of linear gold(I) were 11 to 38% too small, and those of square-planar gold(III) up to 1.9 mm/s off, most of all where the measured one is near zero.", "At Hf1, Hf2, C and N, a coarser mesh of k-points may change the gradient by up to a quarter, or by 0.04 × 10²¹ V/m² where it is small."]}, "run_times": {"this_property": ["r²SCAN single point with electric field gradients (8 atoms, 3,528 k-points): 2.4 min on 4 vCPUs (Intel Xeon).", "r²SCAN single point with electric field gradients on a coarser k-mesh as a check (8 atoms, 1,805 k-points): 94 s on 4 vCPUs (Intel Xeon).", "r²SCAN single point (8 atoms, 900 k-points): 50 s on 4 vCPUs (Intel Xeon).", "Together these used 19 vCPU-minutes."]}}